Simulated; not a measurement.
{"formula": "LaFeIn5", "space_group": "P4/mmm", "property": "magnetic moments under pressure", "method": {"name": "r²SCAN, from cells of slightly less and more volume with the shape and atoms relaxed, at 0 K", "program": "dft", "known_error": "In our tests of r²SCAN on three strongly magnetic metals, the net moment's fall with pressure was within 12% of the measured one in two of them, but three times too small in YFe₂, and in 29 crystals whose d ln m/d ln V was 1 or more, another meta-GGA found no magnetic order in half, and typically differed by a factor of two in the rest."}, "notes": ["The remaining notes are on the crystal's structure and ground state.", "r²SCAN puts the magnetic metals Cr, Fe and Co too low in energy beside many of their compounds, so one that has been made can seem unstable, most of all where that element is among its competing phases.", "r²SCAN can give a metal moments that are too large, or that the real one lacks, and can choose the wrong order."], "structure": {"cell": {"a": 4.702, "c": 7.73}, "sites": [["La", "1a", 0, 0, 0], ["Fe", "1b", 0, 0, 0.5], ["In", "1c", 0.5, 0.5, 0], ["In", "4i", 0, 0.5, 0.3094]], "relaxed_in": "r²SCAN", "starting_structure": "a calculated one from the Alexandria database"}, "values": {"log_moment_slope_with_log_volume": 0.7, "hydrostatic_bulk_modulus_GPa": 59.4}, "ground_state": {"method": "r²SCAN", "program": "dft", "energy_above_hull_meV_per_atom": 39, "magnetic_order": "antiferromagnetic"}, "notes_on_the_results": {"notes": ["With 2% less and more volume (steps of 0.02 in ln V), and the shape and atoms relaxed, in the same magnetic order, the pressure changes by +1.24 and −1.13 GPa, which is a bulk modulus of 59.4 GPa. Each 1% of volume changes a by 0.35% and c by 0.30%.", "The integral of the spin density's size, which is 0.49 μB per atom, changes by −1.43% when squeezed and by +1.36% when stretched, so d ln m/d ln V is 0.70."]}, "run_times": {"this_property": ["r²SCAN relaxation in a fixed cell, 5 runs (14 atoms, 256 k-points, spin-polarised): from 21 s (1 step) to 47 s (3 steps) on 16 vCPUs (Intel Xeon), summing to 2.9 min."]}}